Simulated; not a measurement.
{"material": "amorphous Fe₅₄Co₃₄Zr₁₂", "nominal_atomic_percent": {"Co": 34.0, "Fe": 54.0, "Zr": 12.0}, "how_its_cells_were_made": "The learned potential PET-OMat-S 1.0 cooled 4 melts of about 100 atoms (starting temperature 1600 to 1800 K) at 13 to 14 K/ps, with its pressure corrected to DFT's, to 45% of their starting temperature, and then to 300 K in a few ps. VASP, in r²SCAN at one k-point, with collinear spin from a ferromagnetic start, then relaxed each glass's atoms and volume at 0 K. So fast a quench leaves more disorder than a real glass has, and the composition may really crystallise or unmix.", "cell": "Number 1 of 4. One cell's values scatter about the glass's.", "atoms_in_the_cell": {"Co": 34, "Fe": 54, "Zr": 12}, "structure": {"method": "A learned potential's quench, relaxed in r²SCAN by VASP.", "cubic_cell_side_angstrom": 10.863, "positions_angstrom": {"Co": [[7.4, 7.24, 0.33], [5.06, 7.73, 10.69], [7.43, 5.68, 4.3], [5.77, 7.68, 4.26], [0.68, 0.18, 6.2], [10.37, 0.36, 1.79], [6.9, 3.73, 5.97], [1.2, 4.68, 9.72], [1.54, 0.07, 8.44], [10.03, 1.4, 7.63], [8.85, 10.4, 5.75], [0.27, 4.76, 2.88], [3.55, 10.23, 2.57], [3.6, 6.32, 5.62], [3.03, 3.56, 8.24], [7.94, 1.78, 9.46], [2.84, 1.4, 4.78], [6.24, 6.65, 6.29], [1.16, 5.27, 4.94], [10.6, 0.3, 4.19], [4.78, 2.54, 4.03], [0.69, 2.64, 4.93], [3.61, 7.97, 3.22], [8.26, 7.86, 5.18], [0.34, 7.03, 8.51], [1.92, 4.86, 1.12], [9.5, 4.34, 4.77], [5.67, 8.84, 1.97], [6.83, 1.04, 4.89], [4.33, 3.94, 1.75], [8.39, 3.56, 7.84], [8.2, 10.26, 8.38], [6.04, 3.09, 8.62], [4.87, 10.67, 0.44]], "Fe": [[1.14, 9.01, 9.69], [7.17, 9.61, 3.92], [8.72, 7.94, 7.44], [3.36, 6.57, 1.18], [8.47, 5.58, 6.48], [5.94, 0.68, 8.98], [2.92, 3.89, 5.59], [5.21, 4.79, 4.59], [3.35, 10.74, 6.8], [9.09, 2.34, 0.99], [9.29, 8.43, 9.91], [3.06, 5.54, 3.39], [8.63, 5.06, 2.32], [9.67, 9.07, 3.2], [5.24, 2.21, 0.13], [6.74, 5.36, 8.29], [4.52, 7.08, 7.88], [7.27, 0.89, 0.64], [6.76, 7.67, 8.92], [2.24, 3.33, 3.07], [10.64, 6.71, 6.3], [10.67, 8.91, 5.31], [10.85, 9.04, 0.87], [2.81, 8.71, 0.77], [1.1, 7.05, 2.37], [4.74, 10.7, 4.55], [9.92, 3.14, 9.66], [9.58, 7.03, 1.35], [7.54, 1.38, 7.12], [9.13, 2.04, 5.36], [10.41, 9.59, 7.78], [2.89, 3.05, 0.04], [10.31, 4.66, 0.69], [9.89, 6.59, 3.98], [4.76, 4.74, 7.08], [2.31, 5.71, 7.55], [1.23, 9.46, 2.77], [1.23, 2.25, 9.26], [1.7, 7.53, 4.62], [8.23, 9.5, 1.36], [3.85, 1.63, 2.18], [3.61, 1.44, 9.08], [7.75, 7.52, 2.78], [0.64, 2.59, 0.86], [0.73, 6.85, 10.85], [2.7, 7.1, 9.57], [5.99, 0.4, 2.56], [10.15, 2.64, 3.07], [4.15, 8.57, 5.71], [2.25, 9.96, 4.75], [1.5, 1.05, 2.93], [8.49, 0.63, 3.13], [6.82, 9.64, 10.28], [2.0, 1.94, 6.95]], "Zr": [[5.78, 5.99, 2.11], [6.36, 9.6, 6.71], [10.02, 0.26, 10.1], [4.87, 1.97, 6.56], [4.06, 9.51, 9.09], [2.1, 0.31, 0.34], [0.12, 4.02, 7.19], [4.39, 5.07, 9.89], [7.33, 4.08, 10.82], [7.14, 3.03, 3.1], [1.93, 8.44, 7.11], [9.26, 5.85, 9.33]]}}, "density": {"method": "The volume that VASP's r²SCAN gave after the learned potential's quench.", "known_error": "Against 31 measured amorphous metals it was 3% high on average, and its root-mean-square error in a change was 9%.", "g_per_cm3": 7.92}}